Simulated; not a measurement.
{"formula": "Nb3V2B6", "space_group": "Cmmm", "property": "orbital make-up of the electronic states", "method": {"name": "r²SCAN, with Löwdin's projections of the states", "program": "our DFT code", "known_error": "In our tests on 61 crystals, our DFT code and VASP agreed within 0.05 eV on a centre and 1 point on a share nine times in ten, but another choice of orbitals often changes a share by 10 to 60% of itself, and typically moves a centre by 0.1 eV, or by 0.3 for an early metal's d and 0.7 for a metal's p."}, "notes": ["Our DFT code projects the states on free atoms' orbitals, made orthogonal by Löwdin's method, and our own script averages over energy, so counts and shares are approximate.", "A shell's centre is the mean energy of the middle 80% of its filled states, over all its element's atoms, and its marks are the means around their 10% and 90% points. Its count includes its share of the bonds, so a formally empty shell has one too.", "Energies are from the Fermi level, and states are counted down to −17 eV. A shell may have gaps between its marks, so its centre is a mean and needn't be a level. Weight in a distant band can pull a mark far out, and the centre too.", "Densities of states are of both spins, and are converged to about 5%, except beside narrow peaks and in dips. Those at the Fermi level are averaged over about 0.1 eV, so beside a steep edge they take in its tail.", "The rest of the states lies in shells that aren't named, such as most elements' outer s, or in no orbital, as between the atoms. Most metals' empty p shells aren't projected on, so their neighbours' counts and shares take in part of that weight."], "values": {"filled_shells": {"Nb 4d": {"electrons_per_atom": 4.1, "centre_eV": -3.72, "lower_mark_eV": -8.4, "upper_mark_eV": -1.1}, "V 3d": {"electrons_per_atom": 3.8, "centre_eV": -2.36, "lower_mark_eV": -5.5, "upper_mark_eV": -0.6}, "B 2p": {"electrons_per_atom": 2.5, "centre_eV": -5.0, "lower_mark_eV": -9.4, "upper_mark_eV": -2.4}}, "states_at_the_fermi_level_per_eV_per_atom": 0.31, "mean_states_per_eV_per_atom_in_ranges_from_the_fermi_level": {"−1.5 to 0 eV": 0.28, "−0.3 to 0 eV": 0.28, "0 to 0.3 eV": 0.35, "0 to 1.5 eV": 0.45}, "shares_at_the_fermi_level_percent": {"V 3d": 49, "Nb 4d": 39, "B 2p": 10, "the rest": 2}, "states_at_the_fermi_level_per_eV_per_atom_of_its_element": {"Nb 4d": 0.44, "V 3d": 0.83, "B 2p": 0.058}}, "structure": {"cell": {"a": 3.08, "b": 22.167, "c": 3.218}, "sites": [["Nb", "2a", 0, 0, 0], ["Nb", "4i", 0, 0.3809, 0], ["V", "4j", 0, 0.1982, 0.5], ["B", "4i", 0, 0.2723, 0], ["B", "4j", 0, 0.0846, 0.5], ["B", "4j", 0, 0.4586, 0.5]], "relaxed_in": "r²SCAN", "starting_structure": "a calculated one from the Open Quantum Materials Database"}, "ground_state": {"method": "r²SCAN", "program": "our DFT code", "energy_above_hull_meV_per_atom": 43, "magnetic_order": "none"}, "notes_on_the_results": {"notes": ["Within 1.5 eV of the Fermi level the density of states, per eV and atom and averaged over about 0.1 eV, is highest (0.58) at the upper end of that range. Within 1.5 eV of the Fermi level it is lowest (0.16) at −0.60 eV."]}, "run_times": {"this_property": ["Our DFT code, r²SCAN single point with density of states (11 atoms, 1,584 k-points, 8,820-point k-mesh for the density of states): 46 s on 16 vCPUs (AMD EPYC)."]}}